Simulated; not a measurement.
{"step": "a step that breaks As101–H248, Al155–O164 and F249–H250 and forms As98–As101, O110–Al122, O139–Al158, Al155–O247, Al166–O209 and H248–H250, which the search gave in place of As–H + HF → As–F + H₂", "site": "a dangling bond on As, backed by one Al, one Ga and one In", "place": "1.1 Å into the In₀.₅Ga₀.₅As from interface 1, the upper As-terminated (001) face of In₀.₅Ga₀.₅As under Al₂O₃", "stack": "Al₂O₃ on As-terminated In₀.₅Ga₀.₅As(001)", "model": "The clean cell has 247 atoms and is 11.8 × 11.7 Å in the plane. It repeats 20 Å of In₀.₅Ga₀.₅As and 12 Å of amorphous Al₂O₃, with no vacuum. The cell is a periodic stack of 20 Å of In₀.₅Ga₀.₅As(001), at its own r²SCAN lattice in the plane, and 12 Å of amorphous Al₂O₃, of about 3.2 g/cm³. The alloy is ordered, with In and Ga in alternate planes that are normal to the interface. The channel's two faces have 13 As–Al and 4 As–H bonds, and 4 As–As between their own atoms. The film has just enough oxygen to close every shell. The learned potentials NEP89 and PET-MAD melted the film and cooled it over about 110 ps, with restraints that kept the faces' chosen bonds, the layers and a small dipole, and kept it from crystallising. It was chosen from several such quenches for a clean gap and a weak field in the channel, in r²SCAN. r²SCAN made and undid 12 defects in it, to let it settle, and relaxed its atoms and its period. A real interface has many local structures, and this is only one model. Its faces' As was allowed to bond to the film's metal but not to O, which sets a large dipole. Seven As atoms there are threefold. In HSE06 the film's bands, and probably its defects' levels with them, lie 1.7 eV lower against the channel than on a cation-terminated (001) face, and the barrier for electrons is 1.1 eV in place of 2.8. Measured barriers are nearer the latter.", "method": "Plane-wave PAW DFT in our DFT code, with waves that fade out about a cutoff of 510 eV and end at 561, the one k-point (¼, ¼, ¼) and 0.01 eV of Gaussian smearing. A model of springs sketched routes for this step, with its possible partners and the sides from which they meet. PET-MAD and another learned potential followed those, and proposed 3 routes. The meta-GGA r²SCAN took a single point at each one's top, and relaxed the ends of each, with all atoms free in a fixed lattice. It ran a climbing-image nudged elastic band of five inner images on 1 of them. The screened hybrid HSE06 then relaxed that route's ends and band again. The values in the double range-separated hybrid HISS are single points on HSE06's structures. The values in r²SCAN+rVV10 and the GGA RPBE are single points on r²SCAN's structures. The periodic images of each stage's fitted dipole are removed by this study's own model of layered dielectrics. Every functional's start, top and end were solved with a search for lower electronic states. This is one step at one site of one model, and another mechanism can be lower. The energies have no vibrations, tunnelling or temperature.", "known_errors": "Against 10 measured activation energies of H₂'s reaction with dangling bonds and of the H's loss, with zero-point terms, HSE06 was 0.35 eV off on average (16% of their size). That missed our marks, but beat predicting no change between like cases. The others' mean misses were: HISS 0.36 eV (17%), r²SCAN 0.39 eV (18%). At the Si and Ge of a channel, its barriers counted from H₂ in the gas were on average 0.33 eV too low (21%), and its energies to free an H atom 0.48 eV too high (18%). Some of the measured barriers count from H₂ dissolved in the oxide, which could move that first error by 0.1 eV (6%) either way. Those are all in Si, SiGe, SiC or SiO₂, and no other material's, passivant's or step's energy was checked. In 162 cases drawn at random, a wider search from another seed found a top over 0.1 eV lower in r²SCAN for 11, by up to 1.05 eV (65% of its barrier). In 124 cases, VASP's r²SCAN barrier on the same structures differed by 0.01 eV on average (0.9%).", "notes": ["The path was begun for the named step, so a more direct one between these ends can be much lower.", "In HSE06 and r²SCAN the step between the relaxed ends differs from its name, as As98–As101 also forms and As101–F249 is parted at both ends.", "In HSE06 and r²SCAN the program warned that an end may lie above its minimum, which would make the barrier from it too low.", "In HSE06 and r²SCAN an atom over 5 Å away moves by over 0.4 Å between the ends, so the energies may include a change in the stack itself.", "In RPBE the top's final energy lies 0.08 eV under an end's, which stands for it."], "conventions": "The reaction energy is the end's less the start's. Each is this route's own local minimum, with the reactants or the products side by side, and their lowest form can lie well under it. Atoms keep their numbers in the clean stack, but for added ones and the site's own H, which follow those, and z runs across the layers. Each near atom is given in one periodic image, so a bond may cross the cell's edge. An IAO charge is an atom's charge in our DFT code's intrinsic atomic orbitals.", "bonds_in_HSE06": {"broken": ["As101–H248", "Al155–O164", "F249–H250"], "formed": ["As98–As101", "O110–Al122", "O139–Al158", "Al155–O247", "Al166–O209", "H248–H250"]}, "barrier_eV": {"HSE06": 0.11, "HISS": 0.17, "r²SCAN": 0.03, "r²SCAN+rVV10": 0.03, "RPBE": 0.0}, "reverse_barrier_eV": {"HSE06": 1.52, "HISS": 1.65, "r²SCAN": 1.53, "r²SCAN+rVV10": 1.53, "RPBE": 1.61}, "reaction_energy_eV": {"HSE06": -1.41, "HISS": -1.48, "r²SCAN": -1.5, "r²SCAN+rVV10": -1.5, "RPBE": -1.61}, "eV over the neutral passivated site alone and HF in the gas": {"start": {"HSE06": 0.43, "HISS": 0.38, "r²SCAN": 0.19, "r²SCAN+rVV10": 0.02, "RPBE": 0.92}, "top": {"HSE06": 0.55, "HISS": 0.56, "r²SCAN": 0.22, "r²SCAN+rVV10": 0.05, "RPBE": 0.92}, "end": {"HSE06": -0.98, "HISS": -1.1, "r²SCAN": -1.32, "r²SCAN+rVV10": -1.48, "RPBE": -0.69}}, "agreement_of_the_functionals": {"spread_of_the_barrier": "0.17 eV, or 155% of HSE06's barrier", "all_give_the_reaction_energy_one_sign": true}, "paths": {"HSE06": {"distance_along_it_angstrom": [0.0, 0.81, 1.46, 2.36, 3.46, 4.37, 5.42], "uncorrected_energy_eV": [0.0, -0.01, 0.12, -0.53, -0.96, -1.25, -1.38], "lengths_angstrom": {"As98–As101": [3.28, 3.27, 2.98, 2.53, 2.52, 2.53, 2.54], "As101–H248": [1.57, 1.58, 1.74, 2.5, 2.72, 3.05, 3.57], "As101–F249": [3.04, 3.04, 3.14, 3.79, 3.82, 3.77, 3.52], "O110–Al122": [2.79, 2.8, 2.74, 2.71, 2.61, 2.44, 2.23], "O139–Al158": [2.79, 2.63, 2.53, 2.47, 2.21, 2.11, 2.11], "Al155–O164": [2.12, 2.75, 2.98, 3.05, 3.35, 3.34, 3.29], "Al155–O247": [3.45, 3.19, 3.04, 2.91, 2.02, 1.88, 1.86], "Al166–O209": [2.89, 2.55, 2.33, 2.3, 2.15, 2.07, 2.03], "H248–H250": [1.29, 1.27, 0.95, 0.75, 0.75, 0.75, 0.76], "F249–H250": [0.98, 0.99, 1.21, 1.8, 1.83, 1.92, 2.07]}}, "r²SCAN": {"distance_along_it_angstrom": [0.0, 1.22, 1.97, 2.71, 3.53, 4.16, 5.0], "uncorrected_energy_eV": [0.0, 0.03, -0.54, -0.75, -1.22, -1.38, -1.47], "lengths_angstrom": {"As98–As101": [3.27, 3.01, 2.55, 2.53, 2.54, 2.55, 2.56], "As101–H248": [1.58, 1.72, 2.35, 2.64, 2.81, 3.07, 3.55], "As101–F249": [3.04, 3.14, 3.74, 3.8, 3.83, 3.72, 3.49], "O110–Al122": [2.75, 2.6, 2.59, 2.5, 2.36, 2.25, 2.19], "O139–Al158": [2.78, 2.54, 2.5, 2.35, 2.16, 2.13, 2.12], "Al155–O164": [2.14, 2.95, 3.0, 3.18, 3.31, 3.29, 3.28], "Al155–O247": [3.44, 3.02, 2.93, 2.45, 1.91, 1.88, 1.87], "Al166–O209": [2.85, 2.23, 2.22, 2.15, 2.07, 2.04, 2.03], "H248–H250": [1.24, 0.97, 0.76, 0.75, 0.75, 0.75, 0.75], "F249–H250": [1.0, 1.18, 1.74, 1.81, 1.83, 1.91, 2.06]}}}, "hydrogen's_vibrations_in_r²SCAN": {"moving_atoms_with_all_others_held": ["H248", "H250"], "harmonic_modes_per_cm": {"start": [558, 654, 868, 1071, 1772, 2518], "top": [310, 527, 890, 1058, 1508, 1685], "end": [353, 427, 438, 567, 805, 4209]}, "note": "The top's unstable mode needs atoms that are held here, so it isn't among these, and the top's zero-point term keeps a mode too many.", "zero_point_energy_to_add_eV": {"barrier": {"H": -0.091, "D": -0.064}, "reverse_barrier": {"H": -0.051, "D": -0.036}, "reaction_energy": {"H": -0.04, "D": -0.028}}}, "rates": {"about": "Estimates as (kT/h) exp(−barrier/kT), with any zero-point term above, and with no entropy or tunnelling. They are for atoms that already lie as at that end, so the supply of a reactant isn't in them. A barrier under 0.15 eV has none, nor has a path with no top between its ends, or an end that is held or that lies over a dip. The isotope ratio is from the harmonic partition functions of the modes above. An error of 0.1 eV is a factor of 18 at 125 °C, and of 6 at 400 °C.", "reverse at 125 °C": {"log10_per_second": {"HSE06": -5.7, "HISS": -7.3, "r²SCAN": -5.8, "r²SCAN+rVV10": -5.8, "RPBE": -6.8}, "spread_in_decades": 1.6, "rate_over_that_with_D_for_every_moving_H": 2.0}, "reverse at 400 °C": {"log10_per_second": {"HSE06": 2.1, "HISS": 1.2, "r²SCAN": 2.1, "r²SCAN+rVV10": 2.1, "RPBE": 1.5}, "spread_in_decades": 0.9, "rate_over_that_with_D_for_every_moving_H": 1.6}}, "electrons_in_HSE06": {"gap of In₀.₅Ga₀.₅As, eV": 0.52, "start": {"iao_charges": {"H248": -0.05, "F249": -0.39, "H250": 0.42, "As101": -0.09}}, "top": {"iao_charges": {"H248": -0.08, "F249": -0.47, "H250": 0.29, "As101": -0.01}}, "end": {"iao_charges": {"H248": 0.01, "F249": -0.59, "H250": 0.07, "As101": -0.09}}}, "ends_in_HSE06": {"start": [{"atom": "H248", "bonds_angstrom": {"As101": 1.569}}, {"atom": "F249", "bonds_angstrom": {"H250": 0.98, "Al225": 2.007}, "bond_angles_degrees": [104.0]}, {"atom": "H250", "bonds_angstrom": {"F249": 0.98}}, {"atom": "As101", "bonds_angstrom": {"H248": 1.569, "Ga94": 2.47, "Al236": 2.485, "In93": 2.77}, "bond_angles_degrees": [76.6, 91.0, 95.8, 115.2, 118.5, 126.0]}], "end": [{"atom": "H248", "bonds_angstrom": {"H250": 0.756}}, {"atom": "F249", "bonds_angstrom": {"Al225": 1.723}}, {"atom": "H250", "bonds_angstrom": {"H248": 0.756}}, {"atom": "As101", "bonds_angstrom": {"Al236": 2.514, "As98": 2.541, "Ga94": 2.544, "In93": 2.727}, "bond_angles_degrees": [101.6, 106.7, 107.2, 109.6, 110.2, 120.7]}]}, "near_atoms_in_HSE06_angstrom": {"start": {"H250": [0.01, -0.34, 0.06], "H248": [0.33, 0.84, -0.35], "F249": [-0.29, -1.2, 0.43], "As101": [-1.0, 1.68, -0.25], "O247": [1.46, -0.14, 1.79], "Al225": [0.11, -1.05, 2.39], "Al236": [-0.77, 1.84, 2.22], "O220": [-1.08, 0.22, 2.85], "In93": [-2.58, -0.13, -1.62], "As104": [2.47, -2.27, -0.09], "Ga96": [0.59, -2.98, -1.67], "As87": [-0.78, -1.42, -3.06], "O145": [-1.34, -2.15, 2.44], "Ga94": [0.51, 3.14, -1.55], "Al223": [2.19, 1.16, 2.55], "O116": [0.9, 2.43, 2.55], "As86": [1.9, 1.44, -2.8], "In89": [3.55, -0.17, -1.35], "Al117": [-2.59, -0.88, 2.73], "As103": [-1.64, -3.73, -0.43], "As100": [-3.52, -2.07, -0.12], "Al171": [-1.35, -3.86, 2.0], "O148": [-2.16, 2.83, 2.77], "O186": [3.63, 2.05, 2.0], "O139": [2.25, 0.86, 4.33], "As102": [1.79, 4.62, 0.28], "As98": [-3.66, 3.6, -0.23], "Al155": [1.48, -0.78, 5.18], "Al158": [1.1, 3.39, 4.07], "Al162": [3.46, 3.83, 1.91], "O164": [0.8, -2.26, 6.53], "O110": [3.58, 1.45, 7.06], "Al166": [1.72, 4.37, 6.95], "Al122": [1.29, 1.72, 8.64], "O209": [1.34, -4.71, 7.99]}, "top, those over 0.1 Å from the start": {"H250": [0.0, 0.0, 0.0], "F249": [-0.23, -1.09, 0.47], "As101": [-1.22, 1.8, -0.23], "O247": [1.57, -0.13, 1.89], "Al225": [0.15, -1.04, 2.27], "Al223": [2.21, 1.29, 2.47], "O186": [3.67, 2.11, 1.91], "O139": [2.23, 1.11, 4.29], "As98": [-3.57, 3.62, -0.3], "Al155": [1.53, -0.47, 4.91], "O164": [0.76, -2.51, 6.93], "Al166": [1.72, 4.55, 7.05], "O209": [1.42, -5.09, 7.98]}, "end, those over 0.1 Å from the start": {"H250": [1.53, 0.71, 0.47], "H248": [1.87, 1.38, 0.35], "F249": [0.19, -0.84, 0.68], "As101": [-1.6, 2.07, -0.19], "O247": [1.67, -0.24, 2.74], "Al236": [-0.91, 1.86, 2.22], "Ga96": [0.61, -2.86, -1.62], "O145": [-1.38, -2.15, 2.33], "Ga94": [0.37, 3.09, -1.45], "Al223": [2.19, 1.37, 2.54], "O116": [0.77, 2.46, 2.45], "In89": [3.57, -0.18, -1.47], "O148": [-2.3, 2.79, 2.87], "O186": [3.65, 2.13, 1.89], "O139": [2.15, 1.49, 4.36], "As98": [-3.53, 3.7, -0.41], "Al155": [1.49, -0.4, 4.59], "Al162": [3.52, 3.92, 1.89], "O164": [0.82, -2.55, 6.99], "O110": [3.29, 1.56, 7.22], "Al166": [1.67, 4.75, 7.13], "Al122": [1.46, 1.75, 8.48], "O209": [1.42, -5.16, 7.95]}}, "run_times": ["r²SCAN relaxation in our DFT code (247 atoms): 162 s on 16 vCPUs (AMD EPYC).", "r²SCAN single point with a search for lower states in our DFT code, 4 runs (247 to 249 atoms): 108 to 479 s each on 32 vCPUs (AMD EPYC, Intel Xeon).", "sketches of the reaction's routes from a model of springs, 2 runs: 4 to 6 s each on 2 vCPUs (AMD EPYC, Intel Xeon).", "searches for saddles and their ends with a learned potential, and not DFT, 2 runs (249 atoms): 14 to 19 s each on one shared H100.", "r²SCAN single point in our DFT code, 7 runs (249 atoms): 73 to 222 s each on 16 vCPUs (AMD EPYC, Intel Xeon).", "r²SCAN relaxation of a reaction's end in our DFT code, 14 runs (249 atoms): 213 to 1,217 s each on 16 vCPUs (AMD EPYC, AMD EPYC 9755, Intel Xeon).", "search of the reaction's routes with the learned potential PET-MAD, 2 runs (249 atoms): 392 to 753 s each on 16 vCPUs (Intel Xeon).", "r²SCAN elastic band in our DFT code, 2 runs (249 atoms): 876 to 953 s each on 32 vCPUs (AMD EPYC).", "r²SCAN relaxation of a reaction's end in our DFT code (247 atoms): 42 s on one H100.", "r²SCAN single point with a search for lower states in our DFT code (247 atoms): 15 s on one H100.", "HSE06 relaxation in our DFT code (247 atoms): 280 s on 32 vCPUs (AMD EPYC).", "HSE06 single point with a search for lower states in our DFT code (247 atoms): 54 s on one H200.", "HSE06 relaxation of a reaction's end in our DFT code (249 atoms): 701 s on 32 vCPUs (Intel Xeon).", "HSE06 relaxation of a reaction's end in our DFT code, 2 runs (247 to 249 atoms): 24 to 35 s each on one H100.", "HSE06 elastic band in our DFT code (249 atoms): 210 s on one H100.", "HSE06 single point with a search for lower states in our DFT code, 4 runs (247 to 249 atoms): 55 to 58 s each on one H100.", "HISS single point with a search for lower states in our DFT code, 4 runs (247 to 249 atoms): 69 to 71 s each on one H100.", "HISS single point with a search for lower states in our DFT code (247 atoms): 81 s on one H200.", "RPBE single point with a search for lower states in our DFT code, 4 runs (247 to 249 atoms): 78 to 252 s each on 32 vCPUs (AMD EPYC, Intel Xeon).", "RPBE single point with a search for lower states in our DFT code (247 atoms): 13 s on one H100.", "r²SCAN+rVV10 single point with a search for lower states in our DFT code, 4 runs (247 to 249 atoms): 88 to 176 s each on 32 vCPUs (AMD EPYC, Intel Xeon).", "r²SCAN+rVV10 single point with a search for lower states in our DFT code (247 atoms): 18 s on one H100.", "r²SCAN displacements of hydrogen in our DFT code, 3 runs (249 atoms): 687 to 1,457 s each on 16 vCPUs (AMD EPYC, Intel Xeon)."]}